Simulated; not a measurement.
{"material": "amorphous Ge₄₁Sb₂₅Se₃₄", "nominal_atomic_percent": {"Ge": 41.0, "Sb": 25.0, "Se": 34.0}, "how_its_cells_were_made": "A learned potential (a NEP) cooled 6 melts of about 100 atoms (starting temperature 1200 K) at 0.7 K/ps, under 0.3 GPa, and another, PET-MAD, annealed them. VASP, in r²SCAN+rVV10 without spin, then relaxed each glass's atoms and volume at 0 K. The melts were cooled under a load, which was chosen to bring six trial glasses near their measured densities. So fast a quench leaves more disorder than a real glass has, and the composition may really crystallise or unmix.", "cell": "Number 5 of 6. One cell's values scatter about the glass's.", "atoms_in_the_cell": {"Ge": 40, "Sb": 24, "Se": 33}, "structure": {"method": "A learned potential's quench, last relaxed in r²SCAN+rVV10 by our DFT code.", "cubic_cell_side_angstrom": 13.841, "positions_angstrom": {"Ge": [[12.3, 6.92, 0.64], [5.88, 8.8, 7.99], [12.92, 11.57, 10.67], [8.49, 13.43, 0.46], [13.1, 10.03, 8.77], [8.95, 1.29, 2.25], [2.03, 5.43, 4.7], [3.57, 3.8, 3.62], [2.81, 11.29, 4.78], [9.35, 7.85, 8.32], [11.72, 13.06, 4.71], [1.24, 6.44, 2.55], [9.41, 0.03, 4.31], [6.32, 12.51, 4.19], [9.93, 3.61, 7.18], [5.7, 1.23, 11.76], [1.3, 12.53, 1.78], [3.19, 6.18, 9.24], [4.96, 11.14, 1.36], [3.86, 0.26, 13.12], [3.41, 6.17, 6.68], [11.47, 11.17, 7.22], [7.46, 6.15, 1.66], [1.92, 0.08, 9.9], [6.63, 5.2, 7.27], [8.06, 1.19, 12.41], [7.26, 11.18, 0.44], [0.55, 2.21, 4.39], [10.12, 4.62, 10.43], [3.76, 13.32, 1.62], [2.72, 2.49, 10.34], [1.44, 5.66, 12.28], [4.89, 2.36, 5.25], [11.05, 9.16, 13.71], [1.68, 10.1, 8.21], [8.36, 0.03, 6.61], [1.14, 12.89, 6.04], [10.34, 3.78, 0.09], [9.03, 11.65, 7.66], [8.67, 9.1, 0.86]], "Sb": [[10.91, 12.71, 13.46], [13.04, 7.45, 9.65], [12.29, 4.48, 4.03], [10.44, 10.8, 11.36], [4.66, 5.36, 1.55], [0.08, 4.75, 6.34], [13.05, 0.35, 10.16], [0.22, 4.74, 0.67], [3.52, 7.77, 2.53], [5.43, 8.38, 12.11], [4.12, 5.6, 12.55], [3.09, 12.15, 11.51], [5.15, 3.61, 10.72], [8.35, 12.45, 10.11], [7.8, 2.15, 8.23], [2.78, 8.7, 10.22], [0.6, 8.24, 12.08], [0.65, 11.67, 12.94], [9.68, 1.15, 10.24], [7.16, 3.33, 2.38], [11.09, 7.03, 4.75], [3.47, 9.3, 0.16], [13.48, 0.58, 13.01], [1.04, 4.59, 9.8]], "Se": [[8.47, 11.72, 3.68], [5.57, 0.27, 9.62], [2.2, 2.03, 12.74], [10.25, 5.71, 1.49], [13.02, 7.3, 6.44], [10.76, 2.71, 5.12], [6.0, 13.31, 6.37], [11.75, 11.0, 1.4], [5.57, 7.16, 5.99], [9.26, 5.9, 6.52], [2.61, 12.39, 8.05], [7.22, 7.06, 9.33], [13.15, 7.87, 2.75], [4.26, 3.89, 7.22], [7.15, 3.46, 4.98], [2.03, 1.27, 6.13], [6.48, 10.89, 12.05], [2.01, 2.44, 2.42], [12.17, 13.54, 7.05], [2.48, 9.23, 6.14], [11.1, 2.0, 1.46], [7.68, 7.32, 13.25], [8.08, 3.51, 13.2], [1.46, 10.46, 2.98], [10.59, 7.15, 10.57], [11.84, 10.69, 4.88], [7.78, 9.84, 6.66], [5.64, 0.53, 2.8], [11.84, 3.9, 12.13], [7.86, 8.15, 2.96], [11.74, 3.93, 8.67], [13.39, 0.14, 3.22], [5.09, 10.51, 3.77]]}}, "density": {"method": "The volume that VASP's r²SCAN+rVV10 gave after the learned potential's quench.", "known_error": "It was about 4% under the measured density in 32 chalcogenide glasses and films.", "g_per_cm3": 5.28}, "thermal_conductivity": {"method": "Calculated by the harmonic theory of Allen and Feldman, in r²SCAN+rVV10 without spin, by our plane-wave PAW DFT code. That relaxed the cell's atoms again at its volume, to 0.003 eV/Å, and found its force constants by perturbation theory, at 300 eV and Γ. They were interpolated to 4×4×4 wavevectors. The long-ranged forces of the Born charges are left out in this cell, where the filled and empty levels at that k-point, which may be a defect's, lie within 0.5 eV, and the levels there are smeared by 0.05 eV. A mode's diffusivity sums its couplings to the others by the heat flux, and we gave that sum's delta function a Gaussian's standard deviation of 0.42 meV, which is four spacings of the lower half of the modes. The modes have Bose–Einstein statistics, and the structure is frozen at every temperature. Anharmonicity, the long free paths of sound waves, any electrons' heat and a film's interfaces are left out.", "known_error": "It usually reads low, and it failed its check on changes. For about 35 chalcogenide glasses and films at room temperature, it gave a median of about 0.75 of the measured value, and 0.6 to 1.15 for eight in ten. Most bulk selenides read about 0.7, as did Ge₂Sb₂Te₅, the best-measured film, while one laboratory's films and two Te-rich glasses mostly read high. It followed the changes among bulk Ge–Ga–Se glasses, but among like tellurides it did worse than assuming none. Other temperatures are unchecked, and many such glasses soften or crystallise below 600 K.", "at_300_k_w_per_m_k": 0.194, "along_x_y_and_z_at_300_k_w_per_m_k": [0.208, 0.184, 0.189], "by_temperature_w_per_m_k": {"100 K": 0.175, "150 K": 0.186, "200 K": 0.19, "250 K": 0.192, "300 K": 0.194, "400 K": 0.195, "500 K": 0.196, "600 K": 0.196}}, "run_times": ["r²SCAN+rVV10 relaxation, perturbation theory and Allen–Feldman sums in our DFT code (97 atoms): 887 s on 16 vCPUs (AMD EPYC)."]}